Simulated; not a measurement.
{"conductor": "Mo (bcc)", "boundary": "Σ13 (510)[001] symmetric tilt boundary", "disorientation_deg": 22.6, "guest": "Cl", "series": ["The resistance that guests add to the Σ13 (510)[001] symmetric tilt boundary of Mo (bcc)", "The resistance that Cl adds to conductors' grain boundaries"], "method": "Landauer transmission at zero bias between two semi-infinite perfect crystals, from plane-wave PAW DFT in our DFT code, in r²SCAN, PBEsol and LAK (the meta-GGA of Lebeda, Aschebrock and Kümmel), all on one structure. The junction's potential comes from a slab of 80 atoms, with about 15 Å or more of each crystal, k-points that span 38 Å or more, a Gaussian smearing of 0.1 eV and no search for lower electronic states. Each crystal's potential comes from a bulk run of its own. The plane waves fade out smoothly around 450 eV in r²SCAN, 390 eV in PBEsol and 570 eV in LAK. The conductance per area, G, is averaged over the electrons' energies at 300 K, with the atoms at rest, and is summed over 1,349 inequivalent k-points in r²SCAN, which the program refined. With G₁ and G₂ the perfect crystals' ballistic conductances, the specific resistance is 1/G − (1/G₁ + 1/G₂)/2, a formula that takes the arriving electrons' directions to be randomised. 1 fΩ m² is 10⁻¹⁵ Ω m². Those sizes and methods are of the cell with 3.95 guests per nm². The clean boundary has the same cutoffs, in its own repeat.", "structure_found_by": "The clean boundary is flat, ordered and at 0 K. 3,068 trials on interatomic potentials, ranked by the learned potential PET-MAD, proposed its forms. r²SCAN relaxed the best in a periodic bicrystal, whose boundaries are about 13 Å apart, and this is the lowest that ended soundly, or the simplest that ties with it. It was then set between two perfect crystals at r²SCAN's lattice, which were held at the offset of that bicrystal's grains, and r²SCAN relaxed the 20 Å between them again, in a slab with about 7 Å or more of each. At 1.32 guests per nm², a learned potential proposed the guest's sites, r²SCAN relaxed 9 of them, and the lowest sound one was taken. Each denser cell starts from that site in a smaller repeat, with no new search, so it needn't be the lowest form at its coverage, and whether it would form wasn't calculated. Every cell was relaxed as a bicrystal with guests at one of its two boundaries, whose grains could part and slide, and then between perfect crystals as the clean one was. The guests are an ordered array, and not a random one. The dilute guest had no moment over 0.1 μB, so no cell has spin.", "tests": "On 15 ordered grain boundaries in 11 conductors, 25 Å of each crystal in the slab changed the resistance by at most 0.5%. Relaxing a region about 10 Å thicker around each of those boundaries changed its resistance by at most 2%. As a second code, SIESTA with TBtrans repeated 200 of our smaller ordered boundaries in PBEsol, on the same structures and by the same formula. Of those, 95 had a guest, and 183 were drawn at random. It gave no result on 2 more. Our DFT code's whole resistance differed from SIESTA's by a median 1.3%, and by at most 20%. In seven null tests, in which the guest was the host's own atom in a shaken supercell, the resistance came within 1.5% of the clean boundary's, and our margin for a real change is twice that. Without the refined run, what the guests add in the main method moved by a median 0.2% of the clean boundary's resistance, and by at most 3%, in 51 cells of 19 cases. A null test at copper's coherent twin was then 3.6% off, so without that run the margin is 7% at a boundary that reflects under a tenth.", "lab_check": "We found no usable measurement of what a known amount of an impurity adds to a boundary's resistance. On elemental metals' clean boundaries this method missed its lab check, as in earlier studies, since real polycrystals resisted up to several times as much.", "the_dilute_site": {"about": "In r²SCAN, PBEsol and RPBE, on r²SCAN's structures, scaled to each method's lattice, at a fixed length and at 0 K. A negative energy favours the boundary over the guest's lowest site in the bulk. In 20 tests, twice the area moved such an energy by about 0.04 eV on average (3 to 6% of the mean size), and by 0.2 eV at most. The lab check above isn't of these energies.", "sort": "in place of Mo", "distance_from_the_boundary's_plane_A": 0.81, "segregation_energy_eV": {"r²SCAN": -2.56, "PBEsol": -2.24, "RPBE": -2.27}}, "by_coverage": [{"guests_per_nm2": 1.32, "guests'_spacing_along_their_rows_and_between_those_A": [9.3, 8.1], "doubts": ["Some of these results are doubtful; see the notes after them."], "results": {"r²SCAN": {"specific_resistance_fOhm_m2": 0.76, "conductance_per_fOhm_m2": 0.6365, "perfect_crystal's_ballistic_conductance_per_fOhm_m2": 1.23, "percent_of_channels_reflected": 48.4, "program's_estimate_of_the_k_sum's_error_in_the_conductance_percent": 0.8}, "PBEsol": {"specific_resistance_fOhm_m2": 0.726, "conductance_per_fOhm_m2": 0.6609, "perfect_crystal's_ballistic_conductance_per_fOhm_m2": 1.27, "percent_of_channels_reflected": 48.0, "program's_estimate_of_the_k_sum's_error_in_the_conductance_percent": 0.8}, "LAK": {"specific_resistance_fOhm_m2": 0.806, "conductance_per_fOhm_m2": 0.6079, "perfect_crystal's_ballistic_conductance_per_fOhm_m2": 1.19, "percent_of_channels_reflected": 49.0, "program's_estimate_of_the_k_sum's_error_in_the_conductance_percent": 0.8}}, "clean_boundary's_specific_resistance_fOhm_m2": {"r²SCAN": 0.588, "PBEsol": 0.56, "LAK": 0.625}, "added_resistance_fOhm_m2": {"r²SCAN": 0.172, "PBEsol": 0.166, "LAK": 0.181}, "added_as_percent_of_the_clean": {"r²SCAN": 29, "PBEsol": 30, "LAK": 29}, "agreement": "All 3 methods with a value have it raise the resistance, by 29% to 30%.", "in_r²SCAN": {"guest's_neighbours_within_1.25_times_its_shortest_bonds_A": {"Mo": [2.33, 2.34, 2.34, 2.36]}, "widening_over_the_clean_boundary_A": 0.03, "grains'_slide_from_the_start_A": 0.02, "largest_change_in_a_distance_under_3.5_A_from_the_start_A": 0.03, "guest's_Bader_charge_e": -0.8}, "notes_on_the_results": {"doubts": ["In r²SCAN and PBEsol and LAK this cell or the clean one lacks the second, refined self-consistent run, so their difference is less sure."]}}, {"guests_per_nm2": 3.95, "guests'_spacing_along_their_rows_and_between_those_A": [3.2, 8.0], "doubts": ["Some of these results are doubtful; see the notes after them."], "results": {"r²SCAN": {"specific_resistance_fOhm_m2": 1.26, "conductance_per_fOhm_m2": 0.4832, "perfect_crystal's_ballistic_conductance_per_fOhm_m2": 1.23, "percent_of_channels_reflected": 60.9, "program's_estimate_of_the_k_sum's_error_in_the_conductance_percent": 0.8}, "PBEsol": {"specific_resistance_fOhm_m2": 1.21, "conductance_per_fOhm_m2": 0.5005, "perfect_crystal's_ballistic_conductance_per_fOhm_m2": 1.27, "percent_of_channels_reflected": 60.6, "program's_estimate_of_the_k_sum's_error_in_the_conductance_percent": 0.8}, "LAK": {"specific_resistance_fOhm_m2": 1.32, "conductance_per_fOhm_m2": 0.4625, "perfect_crystal's_ballistic_conductance_per_fOhm_m2": 1.19, "percent_of_channels_reflected": 61.3, "program's_estimate_of_the_k_sum's_error_in_the_conductance_percent": 0.9}}, "clean_boundary's_specific_resistance_fOhm_m2": {"r²SCAN": 0.588, "PBEsol": 0.56, "LAK": 0.625}, "added_resistance_fOhm_m2": {"r²SCAN": 0.671, "PBEsol": 0.651, "LAK": 0.7}, "added_as_percent_of_the_clean": {"r²SCAN": 114, "PBEsol": 116, "LAK": 112}, "agreement": "All 3 methods with a value have it raise the resistance, by 112% to 116%.", "in_r²SCAN": {"guest's_neighbours_within_1.25_times_its_shortest_bonds_A": {"Mo": [2.34, 2.39, 2.39, 2.41]}, "widening_over_the_clean_boundary_A": 0.11, "grains'_slide_from_the_start_A": 0.25, "largest_change_in_a_distance_under_3.5_A_from_the_start_A": 0.24, "guest's_Bader_charge_e": -0.78}, "notes_on_the_results": {"doubts": ["In r²SCAN and PBEsol and LAK this cell or the clean one lacks the second, refined self-consistent run, so their difference is less sure."]}}], "the_boundary": {"about": "In r²SCAN, for the clean boundary in the periodic bicrystal. A bond joins atoms within 3.8 Å. An atom is disturbed if its neighbours lie, as a root mean square, over a tenth of the shortest bond from their places in either grain.", "lattice_constants_A": [3.151, 3.151, 3.151], "energy_J_m2": 1.951, "excess_volume_A3_per_A2": 0.21, "repeat's_area_A2": 25.3, "the_boundary's_plane_is": "a mirror", "disturbed_atoms_per_nm2": 23.7, "net_bonds_missing_per_nm2": 11.9, "shortest_distances_A": {"bicrystal": {"Mo–Mo": 2.54}, "bulk": {"Mo–Mo": 2.73}}}, "structure_at_3.95_guests_per_nm2": {"guest's_place_among_the_atoms_between_counted_from_0": 14, "repeat_in_the_plane_A": [[3.1508, 0.0, 0.0], [-1.5754, 8.0329, 0.0]], "lower_crystal": {"fills_the_heights_below_A": 3.195, "vectors_A": [[3.1508, 0.0, 0.0], [1.5754, 8.0329, 0.0], [0.0, -3.0896, 0.6179]], "atoms_A": [["Mo", 1.578, 0.017, 6.594]]}, "atoms_between_A": [["Mo", 0.003, 7.432, 3.508], ["Mo", 0.003, 4.343, 4.115], ["Mo", 0.003, 1.248, 4.738], ["Mo", 1.578, 6.202, 5.367], ["Mo", 1.578, 3.112, 5.972], ["Mo", 1.578, 0.016, 6.615], ["Mo", 0.003, 4.968, 7.193], ["Mo", 0.003, 1.859, 7.803], ["Mo", 1.578, 6.812, 8.488], ["Mo", 1.578, 3.753, 9.031], ["Mo", 1.578, 0.618, 9.717], ["Mo", 0.003, 5.616, 10.293], ["Mo", 0.003, 2.487, 10.733], ["Mo", 1.578, 7.425, 11.653], ["Cl", 1.578, 3.031, 12.445], ["Mo", 0.003, 5.915, 13.157], ["Mo", 1.578, 0.923, 13.61], ["Mo", 1.579, 4.12, 14.513], ["Mo", 1.579, 7.184, 14.894], ["Mo", 0.003, 2.186, 15.582], ["Mo", 0.003, 5.323, 16.245], ["Mo", 1.579, 0.372, 16.782], ["Mo", 1.579, 3.461, 17.468], ["Mo", 1.579, 6.573, 18.043], ["Mo", 0.003, 1.617, 18.662], ["Mo", 0.003, 4.709, 19.297], ["Mo", 0.003, 7.798, 19.9], ["Mo", 1.579, 2.849, 20.533], ["Mo", 1.579, 5.94, 21.147], ["Mo", 0.004, 0.996, 21.761], ["Mo", 0.004, 4.087, 22.384], ["Mo", 0.004, 7.178, 22.996]], "upper_crystal": {"fills_the_heights_above_A": 23.308, "vectors_A": [[-3.1508, 0.0, 0.0], [-1.5754, -8.0329, 0.0], [0.0, 3.0896, 0.6179]], "atoms_A": [["Mo", 1.579, -0.234, 19.91]]}}, "run_times": ["r²SCAN relaxation between two leads, in our DFT code (54 atoms): 13 s on one H200.", "r²SCAN relaxation of a bicrystal and its third vector, in our DFT code, 2 runs (126 atoms): 170 to 202 s each on 32 vCPUs (Intel Xeon).", "r²SCAN relaxation between two leads, in our DFT code, 2 runs (54 to 162 atoms): 62 to 969 s each on 32 vCPUs (AMD EPYC, AMD EPYC 9755).", "r²SCAN transmission in our DFT code (240 atoms): 310 s on one H100.", "PBEsol transmission in our DFT code (240 atoms): 293 s on one H100.", "LAK transmission in our DFT code (240 atoms): 418 s on one H100.", "r²SCAN transmission in our DFT code, 2 runs (80 atoms): 797 to 2,709 s each on 32 vCPUs (AMD EPYC 9755, Intel Xeon).", "PBEsol transmission in our DFT code, 2 runs (80 atoms): 810 to 2,238 s each on 32 vCPUs (AMD EPYC 9755).", "LAK transmission in our DFT code, 2 runs (80 atoms): 962 to 2,096 s each on 32 vCPUs (AMD EPYC, AMD EPYC 9755).", "r²SCAN relaxation of a bicrystal and its third vector, in our DFT code, 2 runs (42 atoms): 22 to 64 s each on 16 vCPUs (AMD EPYC, Intel Xeon)."]}